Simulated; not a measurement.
{"formula": "C18H8BrClF2O3", "space_group": "P-1", "property": "electric field gradients and quadrupole couplings", "method": {"name": "r²SCAN+rVV10", "program": "dft", "known_error": "In our tests on 74 crystals, 83 quadrupole couplings of various elements lay typically 10% from the measured ones, and within 25% four times in five, though small ones can be far off."}, "notes": ["The gradients are for atoms at rest. Vzz is the tensor's principal value of largest size. A coupling is the size of eQVzz/h, for the isotope's tabulated quadrupole moment Q (Stone, IAEA, INDC(NDS)-0833, 2021). A site's number counts its element's sites in the structure's order.", "Our tests had no ²H. Where water or a CH₃, NH₃ or NH₄ group turns, a measured coupling is an average, and can be far smaller.", "The remaining notes are on the crystal's structure and ground state.", "In a crystal of molecules, the gap in r²SCAN+rVV10 was typically 35 to 45% narrower than by G₀W₀ in our tests."], "caution": "Some of these results are doubtful; see the notes after them.", "structure": {"cell": {"a": 8.047, "b": 8.668, "c": 11.847, "alpha": 81.12, "beta": 80.05, "gamma": 68.6}, "sites": [["C", "2i", 0.0241, 0.2633, 0.0154], ["C", "2i", 0.0391, 0.7538, 0.8646], ["C", "2i", 0.0443, 0.2907, 0.2148], ["C", "2i", 0.0636, 0.7723, 0.0652], ["C", "2i", 0.0586, 0.2423, 0.5666], ["C", "2i", 0.1716, 0.3186, 0.9796], ["C", "2i", 0.1797, 0.8188, 0.8284], ["C", "2i", 0.1863, 0.9795, 0.6329], ["C", "2i", 0.1865, 0.345, 0.1775], ["C", "2i", 0.2023, 0.8304, 0.0279], ["C", "2i", 0.2467, 0.8342, 0.7038], ["C", "2i", 0.2558, -0.0011, 0.519], ["C", "2i", 0.2511, 0.3582, 0.0592], ["C", "2i", 0.2589, 0.8619, 0.9087], ["C", "2i", 0.3818, 0.7043, 0.6482], ["C", "2i", 0.3901, 0.8728, 0.4651], ["C", "2i", 0.3942, 0.9432, 0.8736], ["C", "2i", 0.4526, 0.7217, 0.5333], ["H", "2i", -0.0039, 0.2794, 0.3057], ["H", "2i", 0.0193, 0.7549, 0.1563], ["H", "2i", 0.2188, 0.3316, 0.8884], ["H", "2i", 0.2501, 0.3775, 0.2393], ["H", "2i", 0.3628, 0.4028, 0.0308], ["H", "2i", 0.446, 0.8894, 0.3761], ["H", "2i", 0.4754, 0.9375, 0.941], ["H", "2i", 0.4413, 0.3828, 0.5037], ["O", "2i", 0.0604, 0.1289, 0.6632], ["O", "2i", 0.1745, 0.1625, 0.4759], ["O", "2i", 0.4171, 0.0161, 0.7792], ["Br", "2i", 0.4767, 0.4945, 0.7348], ["Cl", "2i", 0.3065, 0.8722, 0.1308], ["F", "2i", 0.1083, 0.6859, 0.4623], ["F", "2i", 0.1066, 0.3656, 0.5907]], "relaxed_in": "r²SCAN+rVV10", "starting_structure": "a measured one from the Crystallography Open Database"}, "values": {"sites": {"C1": {"Vzz_1e21_V_per_m2": 3.03, "asymmetry": 0.12}, "C2": {"Vzz_1e21_V_per_m2": 2.56, "asymmetry": 0.23}, "C3": {"Vzz_1e21_V_per_m2": 3.15, "asymmetry": 0.26}, "C4": {"Vzz_1e21_V_per_m2": 2.55, "asymmetry": 0.07}, "C5": {"Vzz_1e21_V_per_m2": 0.86, "asymmetry": 0.13}, "C6": {"Vzz_1e21_V_per_m2": 2.8, "asymmetry": 0.27}, "C7": {"Vzz_1e21_V_per_m2": 2.52, "asymmetry": 0.5}, "C8": {"Vzz_1e21_V_per_m2": 3.32, "asymmetry": 0.99}, "C9": {"Vzz_1e21_V_per_m2": 3.14, "asymmetry": 0.16}, "C10": {"Vzz_1e21_V_per_m2": -3.39, "asymmetry": 0.65}, "C11": {"Vzz_1e21_V_per_m2": 1.05, "asymmetry": 0.27}, "C12": {"Vzz_1e21_V_per_m2": 3.49, "asymmetry": 0.99}, "C13": {"Vzz_1e21_V_per_m2": 3.29, "asymmetry": 0.17}, "C14": {"Vzz_1e21_V_per_m2": 1.71, "asymmetry": 0.22}, "C15": {"Vzz_1e21_V_per_m2": 2.87, "asymmetry": 0.94}, "C16": {"Vzz_1e21_V_per_m2": 2.41, "asymmetry": 0.42}, "C17": {"Vzz_1e21_V_per_m2": 5.06, "asymmetry": 0.27}, "C18": {"Vzz_1e21_V_per_m2": 2.14, "asymmetry": 0.29}, "H1": {"Vzz_1e21_V_per_m2": 2.87, "asymmetry": 0.07, "isotope": "2H", "quadrupole_coupling_size_MHz": 0.198, "highest_NQR_line_MHz": 0.152}, "H2": {"Vzz_1e21_V_per_m2": 2.84, "asymmetry": 0.07, "isotope": "2H", "quadrupole_coupling_size_MHz": 0.196, "highest_NQR_line_MHz": 0.151}, "H3": {"Vzz_1e21_V_per_m2": 2.83, "asymmetry": 0.07, "isotope": "2H", "quadrupole_coupling_size_MHz": 0.196, "highest_NQR_line_MHz": 0.15}, "H4": {"Vzz_1e21_V_per_m2": 2.86, "asymmetry": 0.06, "isotope": "2H", "quadrupole_coupling_size_MHz": 0.197, "highest_NQR_line_MHz": 0.151}, "H5": {"Vzz_1e21_V_per_m2": 2.86, "asymmetry": 0.04, "isotope": "2H", "quadrupole_coupling_size_MHz": 0.197, "highest_NQR_line_MHz": 0.15}, "H6": {"Vzz_1e21_V_per_m2": 2.77, "asymmetry": 0.06, "isotope": "2H", "quadrupole_coupling_size_MHz": 0.191, "highest_NQR_line_MHz": 0.146}, "H7": {"Vzz_1e21_V_per_m2": 2.52, "asymmetry": 0.04, "isotope": "2H", "quadrupole_coupling_size_MHz": 0.174, "highest_NQR_line_MHz": 0.132}, "H8": {"Vzz_1e21_V_per_m2": 2.89, "asymmetry": 0.08, "isotope": "2H", "quadrupole_coupling_size_MHz": 0.199, "highest_NQR_line_MHz": 0.153}, "O1": {"Vzz_1e21_V_per_m2": 16.8, "asymmetry": 0.86, "isotope": "17O", "quadrupole_coupling_size_MHz": 10.4, "highest_NQR_line_MHz": 2.82}, "O2": {"Vzz_1e21_V_per_m2": 16.9, "asymmetry": 0.87, "isotope": "17O", "quadrupole_coupling_size_MHz": 10.5, "highest_NQR_line_MHz": 2.82}, "O3": {"Vzz_1e21_V_per_m2": -18.4, "asymmetry": 0.35, "isotope": "17O", "quadrupole_coupling_size_MHz": 11.4, "highest_NQR_line_MHz": 3.34}, "Br": {"Vzz_1e21_V_per_m2": 75.5, "asymmetry": 0.11, "isotope": "79Br", "quadrupole_coupling_size_MHz": 564, "highest_NQR_line_MHz": 282}, "Cl": {"Vzz_1e21_V_per_m2": 35.7, "asymmetry": 0.15, "Vzz_axis": "towards a neighbouring C", "isotope": "35Cl", "quadrupole_coupling_size_MHz": 70.5, "highest_NQR_line_MHz": 35.4}, "F1": {"Vzz_1e21_V_per_m2": 27.9, "asymmetry": 0.03}, "F2": {"Vzz_1e21_V_per_m2": 27.7, "asymmetry": 0.03}}}, "ground_state": {"method": "r²SCAN+rVV10", "program": "dft", "energy_above_hull_meV_per_atom": 296, "magnetic_order": "none"}, "notes_on_the_results": {"notes": ["By Löwdin's projections, Cl's p orbital along the axis of Vzz holds 1.26 electrons, and the two across it 1.93 each on average. These counts move charge from anions to cations, so they compare only between sites with like neighbours, and to about 0.03 electron. In our tests such counts followed large changes of a gradient, but not always those of about 10%.", "Where the asymmetry is near 1, Vzz's sign and axis say little."]}, "run_times": {"this_property": ["r²SCAN+rVV10 single point with electric field gradients (66 atoms, 60 k-points): 46 s on 16 vCPUs (Intel Xeon).", "r²SCAN+rVV10 single point (66 atoms, 60 k-points): 1.8 min on 16 vCPUs (Intel Xeon).", "Together these used 41 vCPU-minutes."]}}